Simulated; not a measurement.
{"formula": "BaPtF6", "space_group": "R-3", "property": "infrared spectrum", "method": {"name": "r²SCAN, from the harmonic vibrations at Γ and the Born charges", "program": "dft", "known_error": "In our tests of r²SCAN on 200 measured infrared and Raman lines of 41 crystals, half of the frequencies were within 1.6% and nine in ten within 7%, soft ones worst, but no intensity was compared with a measurement."}, "notes": ["By symmetry, the optical modes are 3Ag + 3Eg, seen in Raman spectra alone; and 4Au + 4Eu, seen in infrared spectra alone.", "Only a few kinds of bond are examined in naming a mode's motion, so it may also stretch others.", "The lines are at their harmonic, transverse frequencies. Stability away from Γ wasn't calculated. Intensities are areas, averaged over directions and for a mole of the formula as it's written. A relative one has the largest as 100, and is null where symmetry forbids the line. Brackets give the direction of the field that is absorbed. Only the main shares of the kinetic energy are given.", "The values leave out spin–orbit coupling.", "The remaining notes are on the crystal's structure and ground state.", "In our tests on compounds of Rh, Ir, Pd, Pt or Au with oxygen or a halogen, the gap in r²SCAN was typically 30 to 50% narrower than HSE06's, which may itself be too wide.", "With spin–orbit coupling a gap in r²SCAN is usually too narrow, so it needn't be nearer the real one than the gap without."], "values": {"infrared_active_lines": 8, "strongest_line_cm-1": 552, "its_intensity_km_per_mol": 770, "total_intensity_km_per_mol": 1558, "highest_polar_longitudinal_frequency_cm-1": 613, "lines": [{"frequency_cm-1": 90, "symmetry": "Eu (⊥ c)", "relative_intensity": 19, "raman_active": false, "kinetic_energy": "Ba 69%, Pt 21%"}, {"frequency_cm-1": 98, "symmetry": "Ag", "relative_intensity": null, "raman_active": true, "kinetic_energy": "F 100%", "motion": "turns PtF₆ groups"}, {"frequency_cm-1": 115, "symmetry": "Au (∥ c)", "relative_intensity": 13, "raman_active": false, "kinetic_energy": "Ba 69%, Pt 20%"}, {"frequency_cm-1": 152, "symmetry": "Eg", "relative_intensity": null, "raman_active": true, "kinetic_energy": "F 100%", "motion": "turns PtF₆ groups"}, {"frequency_cm-1": 224, "symmetry": "Ag", "relative_intensity": null, "raman_active": true, "kinetic_energy": "F 100%", "motion": "bends PtF₆ groups"}, {"frequency_cm-1": 234, "symmetry": "Eg", "relative_intensity": null, "raman_active": true, "kinetic_energy": "F 100%", "motion": "bends PtF₆ groups"}, {"frequency_cm-1": 243, "symmetry": "Eu (⊥ c)", "relative_intensity": 4, "raman_active": false, "kinetic_energy": "F 88%", "motion": "bends PtF₆ groups"}, {"frequency_cm-1": 247, "symmetry": "Au (∥ c)", "relative_intensity": 0, "raman_active": false, "kinetic_energy": "F 100%", "motion": "bends PtF₆ groups"}, {"frequency_cm-1": 277, "symmetry": "Eu (⊥ c)", "relative_intensity": 3, "raman_active": false, "kinetic_energy": "F 94%", "motion": "bends PtF₆ groups"}, {"frequency_cm-1": 301, "symmetry": "Au (∥ c)", "relative_intensity": 7, "raman_active": false, "kinetic_energy": "F 84%, Pt 16%", "motion": "bends PtF₆ groups"}, {"frequency_cm-1": 552, "symmetry": "Au (∥ c)", "relative_intensity": 56, "raman_active": false, "kinetic_energy": "F 79%, Pt 21%", "motion": "stretches Pt–F antisymmetrically"}, {"frequency_cm-1": 552, "symmetry": "Eu (⊥ c)", "relative_intensity": 100, "raman_active": false, "kinetic_energy": "F 82%, Pt 18%", "motion": "stretches Pt–F antisymmetrically"}, {"frequency_cm-1": 578, "symmetry": "Eg", "relative_intensity": null, "raman_active": true, "kinetic_energy": "F 100%", "motion": "stretches Pt–F antisymmetrically"}, {"frequency_cm-1": 598, "symmetry": "Ag", "relative_intensity": null, "raman_active": true, "kinetic_energy": "F 100%", "motion": "stretches Pt–F symmetrically"}]}, "structure": {"cell": {"a": 7.376, "c": 7.245}, "sites": [["Ba", "3a", 0, 0, 0], ["Pt", "3b", 0, 0, 0.5], ["F", "18f", 0.0651, 0.231, 0.6673]], "relaxed_in": "r²SCAN", "starting_structure": "a calculated one, made by putting other elements into a structure from the Materials Project or the Crystallography Open Database and relaxing it with the learned potential PET-OMat"}, "ground_state": {"method": "r²SCAN", "program": "dft", "energy_above_hull_meV_per_atom": 0, "magnetic_order": "none"}, "notes_on_the_results": {"notes": ["The Born charges, as means over directions and each element's atoms, are 2.87 for Ba, 3.07 for Pt and −0.99 for F. A line's dipole needn't follow from the mean Born charges, since their principal values run from −1.83 to −0.45 for F."]}, "run_times": {"this_property": ["r²SCAN DFPT Γ-point phonons, permittivity and Born charges with their ground state (8 atoms, 100 k-points, further k-points of its own for the field's response): 33 s on 4 vCPUs (Intel Xeon 6975P-C)."]}}